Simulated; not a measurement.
{"formula": "Gd2NF3", "space_group": "Ibam", "property": "relaxed structure and formation energy", "method": {"name": "r²SCAN", "program": "dft", "known_error": "On oxides and halides in our tests, it missed measured formation enthalpies by 0.07 eV per atom and volumes by 1% on average. Its competing phases and elements may have used any of our builds. Put on one zero, their energies agreed within 0.13 meV per atom in nine of ten, but about one magnetic run in fifty ended in another state."}, "notes": ["A learned potential took the relaxation's first steps, and DFT finished it. No distortion of lower symmetry was looked for, except any that an order of spins or orbitals brings, so the crystal may be unstable against one.", "The hull is built from a list of measured and predicted phases of these elements, in the same method. Most of those were relaxed by a learned potential and then loosely by DFT, which in a few left the potential's cell as it was.", "A label such as F1 counts that element's sites, in the structure's order.", "The formation energy is relative to ferromagnetic hcp Gd, N₂ molecules and F₂ molecules.", "The gap of a halide in r²SCAN is typically 25 to 35% too narrow, by our tests.", "r²SCAN can choose the wrong magnetic order, or give one to a crystal that really has none."], "values": {"formation_energy_eV_per_atom": -3.474, "energy_above_hull_meV_per_atom": 70, "cohesive_energy_eV_per_atom": 6.05, "band_gap_eV": 3.11, "gap_is_direct": false, "least_direct_gap_eV": 3.19, "density_g_per_cm3": 6.9, "volume_Å3_per_atom": 15.47, "magnetic_order": "antiferromagnetic", "kind_of_order_is_decided_in_this_method": true, "net_moment_μB_per_formula_unit": 0.0, "dimensions_of_bonding": 3, "is_polar": false, "nearest_neighbours_Å": {"Gd–F": 2.22, "Gd–N": 2.25}, "neighbours": {"Gd": "4 F (1 at 2.22 and 3 at 2.42 Å) and 2 N at 2.25 Å [distorted GdF₄N₂ trigonal prism]", "N": "4 Gd at 2.25 Å", "F1": "4 Gd at 2.42 Å", "F2": "2 Gd at 2.22 and 2.42 Å (142° apart)"}, "shortest_distances_of_other_pairs_Å": {"Gd–Gd": 3.43}, "lowest_mixture_of_other_formulas": [{"formula": "GdF3", "space_group": "Pnma", "share_of_atoms": 0.667, "formation_energy_eV_per_atom": -4.412, "structure_is_by_analogy": true}, {"formula": "GdN", "space_group": "Fm-3m", "share_of_atoms": 0.333, "formation_energy_eV_per_atom": -1.779, "structure_is_from": "the Materials Project"}], "energy_above_that_mixture_meV_per_atom": 60}, "structure": {"cell": {"a": 5.804, "b": 10.983, "c": 5.824}, "sites": [["Gd", "8j", 0.2259, 0.1003, 0], ["N", "4a", 0, 0, 0.25], ["F", "4b", 0.5, 0, 0.25], ["F", "8j", 0.0851, 0.2884, 0]], "relaxed_in": "r²SCAN", "before_relaxation": {"source": "a calculated one, made by putting other elements into a structure from the Materials Project or the Crystallography Open Database and relaxing it with the learned potential PET-OMat", "space_group": "Ibam", "cell": {"a": 5.845, "b": 11.221, "c": 5.854}, "sites": [["Gd", "8j", 0.2233, 0.1002, 0], ["N", "4a", 0, 0, 0.25], ["F", "4b", 0.5, 0, 0.25], ["F", "8j", 0.0706, 0.2822, 0]]}}, "notes_on_the_results": {"notes": ["Through its 2 N and 4 F, Gd shares edges with 4 Gd, and corners with 6 Gd (Gd–N/F–Gd 121 to 142°).", "The crystal lies 70 meV per atom above another structure of this formula, one built by analogy with a form of La₂NF₃, in space group C2/m. That structure has a formation energy of −3.544 eV per atom and 14.4 Å³ per atom, and is listed with 12 atoms in its primitive cell. On its own mesh of k-points, that structure's gap is 3.1 eV in r²SCAN (a full calculation may find another magnetic order, and a gap that differs by about 1 eV).", "The band gap is indirect, from a point near k = (0.46, 0, 0) to Γ. The least direct gap lies at Γ. Here k is in the reciprocal axes of the conventional cell."]}, "run_times": {"relaxation_and_ground_state": ["r²SCAN single point, 9 runs (12 atoms, spin-polarised): from 12 s (32 k-points, light settings) to 42 s (200 k-points) on 4 vCPUs, summing to 2.5 min.", "r²SCAN single point, 5 runs (spin-polarised): from 4 s (24 atoms, 16 k-points, light settings) to 11 s (12 atoms, 200 k-points) on 16 vCPUs, summing to 33 s.", "r²SCAN single point (24 atoms, 16 k-points, spin-polarised, light settings): 3 s on one H100 GPU.", "r²SCAN relaxation (12 atoms, 48 k-points, spin-polarised, 7 steps): 40 s on 4 vCPUs (Intel Xeon Platinum 8488C).", "r²SCAN single point with band energies, 2 runs (12 atoms, 200 k-points, spin-polarised): 47 s (bands at 11 k-points) and 66 s (bands at 76 k-points) on 4 vCPUs (Intel Xeon 6975P-C).", "Together these used 29 vCPU-minutes and 3 s of an H100."]}}